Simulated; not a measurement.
{"property": "migration barrier of a dopant or an impurity", "host": "Cu2O", "host_structure": "cuprite", "guest": "W", "defect": "interstitial W", "charge": 2, "unpaired_electrons": 0, "choice_of_charge": "A rough first look in r²SCAN tried the charges +6, +5, +4, +3 and +2, and set aside +6, +5 and +4, for which it had no lowest form that held its carriers. This one was taken as the lowest of the rest over part of the gap. It needn't be the stable one at a given Fermi level.", "definition": "The highest point of the lowest path that was found on which the guest can travel without end in at least one direction, counted from the defect's lowest form (a form is a relaxed local minimum), at a fixed charge and spin. As for diffusion in equilibrium, the path needn't pass through that form, though a guest that starts there has to get out of it first. The guest may take a host atom's site while that atom stays beside it (within 3.3 Å for the lowest form, unless the path has a lower one, and about 4.7 Å on the way, or 0.3 Å more in the larger cell). It leaves out the energy to form the defect, and any trapping at others.", "method": "Plane-wave PAW DFT in our DFT code, on the host's r²SCAN lattice, with the supercell fixed and all atoms free. Forms were relaxed from many starts and joined by climbing-image elastic bands, in r²SCAN at 420 eV, in 96 sites with one mean-value k-point. The search then went on from its low forms and hops in 192 sites with one mean-value k-point. In all it took 513 relaxations and 462 bands in r²SCAN. r²SCAN's barrier is from single points on the deciding structures, at 520 eV with 2×2×2 k-points. HSE06's adds to each of those the change from r²SCAN to HSE06 in the 96-site cell, where both relaxed the forms and the bands. HSE06 had no search of its own. The barrier has no spin polarisation. Single points at 420 eV, with the searches' k-points, then tested the lowest form and the highest saddle against r²SCAN's triplet and, if that lay under 2.5 eV above, against a start with opposite spins. Warnings about magnetism can come from those. A charged cell has a uniform background, and no correction, which would nearly cancel in a barrier. There is no zero-point, thermal, spin–orbit or added dispersion term.", "known_errors": "Against measured barriers of interstitials, r²SCAN missed 13 in covalent semiconductors, mostly silicon, by 0.11 eV on average (at worst 0.75 too low); 5 of H, Li and He in TiO₂, SnO₂ and In₂O₃ by 0.42 eV on average (at worst 1.15 too low); and 10 loosely measured ones, most in nitrides, by 0.43 eV on average (at worst 1.15 too low). HSE06 did about as well. None was of a halogen or in HfO₂, ZrO₂ or Al₂O₃, and a measured barrier can include trapping or be along a harder direction. The search can miss a lower form or path. A second one, with other random starts and twice the effort, moved 3 of 97 barriers by over 0.1 eV. VASP, on the same structures, came within 0.02 eV of 18 r²SCAN barriers of closed-shell defects in hosts with a gap, on average, and 0.11 at worst.", "doubts": ["Some of these results are doubtful; see the notes after them."], "migration_barrier_eV": {"r2SCAN": 1.34, "HSE06": null}, "r2SCAN_barrier_is_for_travel": "in all three dimensions", "why_null": {"HSE06": "In the smaller cell the highest point of its hop was an end that had to be held in place, so HSE06's change wasn't taken at a saddle."}, "directions": {"about": "These are r²SCAN's as relaxed, and those by extent count from form A. Directions and planes are in the conventional cell, and stand for their equivalents, which together may span more dimensions than one path does. All but the lowest had a lighter search, and so are upper bounds.", "r2SCAN_barriers_by_extent_of_travel_eV": {"in all three dimensions": 1.37}}, "path": {"about": "Structures and energies here are r²SCAN's as relaxed, before the final single points, and energies count from form A. A letter stands for all of a form's copies by symmetry, and a hop may be taken either way. Up to five of the lowest forms are listed, with those on the path. Other atoms than those named may lie well off their sites.", "forms": {"A": {"r2SCAN_energy_eV": 0.0, "is": "W 0.5 Å from a site of Cu, with a displaced O atom 1.8 Å from it, and a host atom on another element's site. Nearest to the guest are 4 O at 1.77 to 1.93 Å."}, "B": {"r2SCAN_energy_eV": 0.12, "is": "W 0.6 Å from a site of Cu, with a displaced O atom 1.8 Å from it, and a host atom on another element's site. Nearest to the guest are 2 O at 1.75 to 1.76 Å and 1 O at 1.98 Å."}, "C": {"r2SCAN_energy_eV": 0.13, "is": "W 0.5 Å from a site of Cu, with a displaced Cu atom 4.3 Å from it. Nearest to the guest are 4 O at 1.77 to 1.95 Å."}, "D": {"r2SCAN_energy_eV": 0.17, "is": "W between the sites. Nearest to the guest are 6 O at 1.93 to 1.98 Å."}, "E": {"r2SCAN_energy_eV": 0.38, "is": "W between the sites. Nearest to the guest are 5 O at 1.81 to 1.95 Å."}, "F": {"r2SCAN_energy_eV": 0.38, "is": "W 0.4 Å from a site of Cu, with a displaced O atom 1.8 Å from it, and a host atom on another element's site. Nearest to the guest are 3 O at 1.75 to 1.97 Å."}, "G": {"r2SCAN_energy_eV": 0.44, "is": "W 0.5 Å from a site of Cu, with a displaced O atom 1.8 Å from it, and a host atom on another element's site. Nearest to the guest are 2 O at 1.75 to 1.76 Å and 1 O at 1.97 Å."}, "H": {"r2SCAN_energy_eV": 0.56, "is": "W 0.7 Å from a site of Cu, with a displaced Cu atom 2.9 Å from it. Nearest to the guest are 3 O at 1.77 to 1.87 Å and 1 O at 2.13 Å."}, "I": {"r2SCAN_energy_eV": 0.56, "is": "W 0.7 Å from a site of Cu, with a displaced Cu atom 2.8 Å from it. Nearest to the guest are 3 O at 1.76 to 1.96 Å."}, "J": {"r2SCAN_energy_eV": 0.6, "is": "W 0.9 Å from a site of Cu, with a displaced Cu atom 2.9 Å from it. Nearest to the guest are 3 O at 1.79 to 1.98 Å and 1 O at 2.21 Å."}, "K": {"r2SCAN_energy_eV": 0.74, "is": "W 0.6 Å from a site of Cu, with a displaced Cu atom 2.7 Å from it. Nearest to the guest are 3 O at 1.76 to 1.97 Å."}, "L": {"r2SCAN_energy_eV": 0.78, "is": "W between the sites. Nearest to the guest are 5 O at 1.78 to 2.05 Å."}, "M": {"r2SCAN_energy_eV": 0.81, "is": "W between the sites, with a displaced Cu atom 2.8 Å from it. Nearest to the guest are 4 O at 1.78 to 1.95 Å."}, "N": {"r2SCAN_energy_eV": 1.05, "is": "W 0.6 Å from a site of Cu, with a displaced Cu atom 2.6 Å from it. Nearest to the guest are 3 O at 1.77 to 1.98 Å."}}, "hops": [{"hop": 1, "between": ["B", "F"], "largest_moves": "O by 2.8 Å and Cu by 1.1 Å", "r2SCAN_energies_along_it_eV": [0.12, 0.29, 0.91, 1.11, 0.95, 0.72, 0.55, 0.44, 0.46, 0.38]}, {"hop": 2, "between": ["F", "G"], "largest_moves": "Cu by 0.7 Å and Cu by 0.7 Å", "r2SCAN_energies_along_it_eV": [0.38, 0.44, 0.47, 0.45, 0.44]}, {"hop": 3, "between": ["A", "G"], "largest_moves": "O by 2.1 Å", "r2SCAN_energies_along_it_eV": [0.0, 0.1, 0.62, 0.89, 1.04, 0.91, 0.64, 0.47, 0.49, 0.44]}, {"hop": 4, "between": ["C", "A"], "largest_moves": "Cu by 1.8 Å and Cu by 1.8 Å", "r2SCAN_energies_along_it_eV": [0.13, 0.17, 0.23, 0.26, 0.2, 0.08, 0.04, 0.02, 0.01, 0.0]}, {"hop": 5, "between": ["N", "C"], "largest_moves": "Cu by 2.1 Å, O by 1.6 Å, Cu by 1.1 Å and W by 0.5 Å", "r2SCAN_energies_along_it_eV": [1.05, 1.21, 1.07, 1.07, 0.73, 0.48, 0.33, 0.32, 0.29, 0.13]}, {"hop": 6, "between": ["N", "K"], "largest_moves": "Cu by 0.8 Å and Cu by 0.7 Å", "r2SCAN_energies_along_it_eV": [1.05, 1.06, 0.9, 0.87, 0.77]}, {"hop": 7, "between": ["I", "K"], "largest_moves": "Cu by 1.7 Å and Cu by 1.6 Å", "r2SCAN_energies_along_it_eV": [0.56, 0.59, 0.67, 0.77, 0.79, 0.77, 0.73, 0.74]}, {"hop": 8, "between": ["J", "I"], "largest_moves": "Cu by 1.1 Å and W by 0.7 Å", "r2SCAN_energies_along_it_eV": [0.6, 0.63, 0.76, 0.72, 0.68, 0.63, 0.61]}, {"hop": 9, "between": ["J", "M"], "largest_moves": "O by 2.0 Å, Cu by 1.7 Å, Cu by 1.6 Å, Cu by 1.6 Å and W by 1.1 Å", "r2SCAN_energies_along_it_eV": [0.6, 0.74, 1.02, 1.19, 1.37, 1.25, 1.25, 1.06, 0.93, 0.85], "is_the_highest": true}, {"hop": 10, "between": ["L", "M"], "largest_moves": "Cu by 1.3 Å, O by 1.3 Å and W by 0.4 Å", "r2SCAN_energies_along_it_eV": [0.78, 0.81, 0.94, 1.11, 1.02, 0.87, 0.81]}, {"hop": 11, "between": ["E", "L"], "largest_moves": "O by 1.9 Å, Cu by 1.0 Å and W by 0.5 Å", "r2SCAN_energies_along_it_eV": [0.38, 0.43, 0.43, 0.42, 0.6, 0.82, 0.78, 0.79, 0.81, 0.78]}, {"hop": 12, "between": ["E", "D"], "largest_moves": "O by 2.2 Å, Cu by 1.2 Å and W by 0.4 Å", "r2SCAN_energies_along_it_eV": [0.38, 0.47, 0.68, 1.11, 0.94, 0.78, 0.72, 0.27, 0.17]}], "a_sequence_of_hops_that_repeats": [1, 2, 3, 4, 5, 6, 7, 8, 9, 10, 11, 12, 12, 11, 10, 9, 8, 7, 6, 5, 4, 3, 2, 1], "at_the_highest_saddle": "Nearest to the guest are 4 O at 1.79 to 2.05 Å."}, "other_spins_with_energies_over_this_lowest_form": [{"unpaired_electrons": 2, "lowest_form_eV": {"r2SCAN_in_the_smaller_cell": 0.36}, "top_of_its_path_eV": {"r2SCAN_in_the_smaller_cell": 2.07}}, {"unpaired_electrons": 4, "lowest_form_eV": {"r2SCAN_in_the_smaller_cell": 0.64}, "top_of_its_path_eV": {"r2SCAN_in_the_smaller_cell": 1.67}}], "r2SCAN_as_relaxed_by_sites_in_the_supercell_eV": {"96": 1.19, "192": 1.37, "96, for the larger cell's form and saddle": 1.2}, "structures": {"about": "The cells are the host's r²SCAN ones. The atoms are those within 4.5 Å of the guest, in Å from it, as r²SCAN relaxed them. The saddle needn't lie beside the lowest form.", "space_group": "Pn-3m (224)", "conventional_cell_ang": [[4.246, 0.0, 0.0], [0.0, 4.246, 0.0], [0.0, 0.0, 4.246]], "supercell_ang": [[8.491, 8.491, 8.491], [-8.491, 8.491, -8.491], [-8.491, 8.491, 8.491]], "lowest_form": ["W 0.00 0.00 0.00", "O -0.92 -1.08 1.06", "O 0.98 1.12 0.99", "O -1.06 0.86 -1.16", "O 1.11 -1.15 -1.09", "Cu -2.11 1.93 0.27", "Cu -0.40 2.02 2.09", "Cu -2.12 0.18 2.04", "Cu 0.16 -2.27 -2.30", "Cu 2.30 -2.29 -0.11", "Cu 2.23 -0.25 -2.35", "O 0.99 2.77 -1.55", "Cu 0.02 1.67 -2.89", "Cu 2.59 1.87 -0.99", "Cu -1.97 -2.69 -0.33", "Cu 0.30 -2.71 1.97", "Cu -1.87 -0.29 -2.80", "O -2.82 -1.36 -1.38", "O 1.35 -1.39 2.85", "Cu 2.83 1.70 1.32", "Cu 2.95 -0.56 2.05", "Cu 0.05 3.81 -0.34", "O -0.89 -3.71 0.86", "Cu -3.90 -0.34 -0.26", "Cu 0.26 -0.35 3.94", "Cu 4.25 0.09 0.03", "O 1.13 2.88 3.04", "O -3.07 2.83 -1.17", "O -2.96 -1.33 2.97", "Cu -0.07 -0.20 -4.46"], "highest_saddle": ["W 0.00 0.00 0.00", "O -1.32 -1.20 -0.19", "O -0.29 1.47 1.04", "O 0.88 -0.51 -1.72", "O 0.67 -0.77 1.78", "Cu 2.38 0.36 -0.97", "Cu -2.17 0.23 -1.53", "Cu -0.71 2.17 -1.39", "Cu 1.83 -1.98 1.01", "Cu -0.45 -2.95 -0.64", "Cu -0.17 0.30 -3.12", "Cu -1.74 2.39 1.75", "Cu -2.84 2.00 -0.23", "O 3.16 1.47 0.28", "Cu -0.31 -1.90 2.93", "Cu 1.73 0.18 3.05", "Cu 2.08 2.53 1.36", "Cu -2.36 -2.55 1.13", "Cu 1.75 -1.77 -2.83", "O 0.71 3.37 -1.86", "O -3.26 -0.98 1.97", "Cu -2.35 0.08 3.18", "Cu 1.80 2.36 -2.95", "O 2.94 -3.03 -0.01", "Cu -0.04 2.39 3.54", "O -3.58 -0.89 -2.16", "O 0.92 3.54 2.41", "Cu 4.20 0.29 1.24", "Cu -2.43 -1.95 -3.13", "Cu -4.32 0.18 0.98"]}, "notes_on_the_results": {"doubts": ["At the lowest form or the saddle a carrier is only weakly bound, and spreads over much of the supercell.", "The lowest form's or the saddle's largest moves, in the smaller cell and then in HSE06, add up to over 0.8 Å, so HSE06's value is less sure."]}, "warnings_in_any_run_including_those_set_aside": {"cutoff_below_recommended": "The cutoff of 420 eV is below the recommended 500 eV.", "changed_orbitals": "An atom's p, d or f electrons moved to other orbitals or atoms between two SCF runs.", "neb_electronic_states": "The barrier may be based on energies from two different electronic states.", "neb_end_point": "The first end point has a residual force of 0.12 eV/Å, so the barrier from this end point is underestimated.", "barrier_in_doubt": "The path is highest at an end point, so it has no barrier, to the accuracy of force_tolerance.", "lost_moment": "An atom or the cell lost its initial magnetic moment.", "changed_spin": "The magnetic moment of an atom or the cell changed by 0.1 Bohr magnetons between two SCF runs.", "changed_order": "The magnetic order differs from the initial order or from that of an earlier SCF run.", "gap_may_close": "At image 4: The band gap may be spurious or overestimated because this calculation uses exact exchange with too few k-points."}, "run_times": ["a first look at one charge, with several r²SCAN relaxations side by side, in our DFT code (97 atoms): 1,565 s on 16 vCPUs (AMD EPYC).", "a stretch of the search, which is many r²SCAN relaxations and elastic bands, in our DFT code, 41 runs (97 to 193 atoms): 699 to 7,514 s each on 16 vCPUs (AMD EPYC).", "r²SCAN single point, in our DFT code, 10 runs (97 atoms): 20 to 44 s each on 16 vCPUs (AMD EPYC).", "r²SCAN single point, at the higher cutoff and on the finer mesh, in our DFT code, 8 runs (193 atoms): 314 to 566 s each on 16 vCPUs (AMD EPYC, Intel Xeon).", "relaxations in r²SCAN and then in HSE06, in our DFT code, 3 runs (97 atoms): 239 to 330 s each on 16 vCPUs (AMD EPYC, Intel Xeon).", "elastic bands in r²SCAN and then in HSE06, with their ends' relaxations, in our DFT code, 5 runs (97 atoms): 1,401 to 3,122 s each on 16 vCPUs (AMD EPYC, Intel Xeon).", "HSE06 single point, in our DFT code (97 atoms): 153 s on 16 vCPUs (Intel Xeon).", "r²SCAN single points that test a closed shell against spin-polarised states, in our DFT code (193 atoms): 776 s on 16 vCPUs (AMD EPYC).", "r²SCAN and HSE06 single points that test a closed shell against spin-polarised states, in our DFT code, 2 runs (97 atoms): 1,512 to 1,528 s each on 16 vCPUs (Intel Xeon)."]}